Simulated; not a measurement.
{"material": "K₀.₅Na₀.₅TaO₃/LaGa₀.₅Sc₀.₅O₃ on K₀.₅Na₀.₅TaO₃(001)", "family": "junctions of perovskite oxides", "design": {"substrate": "K0.5Na0.5TaO3", "face": "001", "first": "K0.5Na0.5TaO3", "second": "LaGa0.5Sc0.5O3"}, "junction": "K₀.₅Na₀.₅TaO₃/LaGa₀.₅Sc₀.₅O₃ on K₀.₅Na₀.₅TaO₃(001)", "structure": "perovskite", "substrate": "K₀.₅Na₀.₅TaO₃", "face": "(001)", "method": {"program": "dft", "version": "0.2.0 for most permittivities and relaxations of superlattices", "settings": "PAW at 520 eV. Each layer is relaxed in r²SCAN as a strained bulk crystal. Its band edges are those of a dielectric-dependent hybrid, which is PBE0 with its share of exact exchange set once to the inverse of the layer's electronic permittivity in r²SCAN. r²SCAN adds the shifts from a finer k-mesh and from spin–orbit coupling. The potentials at the atoms of an r²SCAN superlattice line up the two layers, whose middles are held while the interfaces relax, and the barriers are the mean of its two interfaces'."}, "check_against_measurements": {"summary": "The barrier for holes was compared with five measured junctions (Schafranek et al., 2011; Treske et al., 2015; Baniecki et al., 2017; Kim et al., 2019; Hoffmann et al., 2026), which are too few for a verdict. Two of the five are photoemission values that their authors think 0.3 and 0.4 eV too small, and two more junctions were left out since laboratories disagree. Its mean error was 0.58 eV in a value, more than the measured values' mean size of 0.34 eV, and 0.43 eV in a change between two junctions, which beats predicting no change (0.73 eV) only through one of the five. Two barriers calculated as 1.1 eV were measured as 0.16 and 0.30 eV, and one calculated as −0.54 eV as 0.15 eV. HSE06, which hadn't been chosen beforehand, did better on the same five, with 0.37 eV in a value and 0.16 eV in a change. The barrier for electrons did worse than predicting no change, with a mean error of 1.2 eV on six junctions, whose values were derived from valence offsets and gaps, or from tunnelling fits that their authors call underestimates (Kim et al., 2017 and 2019; Cho et al., 2021). Alloys and the gaps are unchecked.", "properties": {"barrier for holes": {"bar": "missed, with too few cases, an error in a change of 0.43 eV, against a bar of 0.35 and 0.73 for predicting no change, and an error in a value of 0.58 eV, against a bar of 0.17", "least_change_taken_as_resolved": "0.75 eV"}}, "failed": {"barrier for electrons": "an error in a change of 0.83 eV, against a bar of 0.13 and 0.27 for predicting no change"}}, "warnings": "An alloy is one small ordered cell, the interfaces are undoped, and the atoms don't vibrate. Whether a layer could be grown, or would relax its strain, separate or take another structure, is untested. Each bulk layer keeps a centre of inversion, so a ferroelectric is calculated unpolarised. The superlattice's free planes can polarise. In five junctions with a titanate, barring their moves in the plane changed the r²SCAN line-up by up to 0.05 eV. Relaxed in the DFT code's r²SCAN, eleven alloys' lattice constants lay from 0.1% below to 0.8% above the interpolated ones, so an alloy's strains can be out by that much. Two B cations in equal amounts are in rock-salt order, whose gap may be far from a random alloy's. The layers share an AO plane at one interface and a BO₂ plane at the other, and the barriers are the mean of the two. Those planes leave no charge even where the cations' valences differ, so any electron gas is left out.", "definitions": "The barrier for electrons is the second layer's conduction edge less the first's, and that for holes is the first's valence edge less the second's. Of the four methods, the last is the result, and the only one that the check against measurements speaks of. The substrate only sets the lattice in the plane. Strain is positive under tension, against a lattice that in an alloy is interpolated linearly between calculated ones.", "barriers_from_the_first_layer_into_the_second_eV": {"r²SCAN": {"electrons": 2.389, "holes": -0.252}, "HSE06": {"electrons": 2.761, "holes": -0.219}, "dielectric-dependent hybrid": {"electrons": 2.741, "holes": -0.187}, "that hybrid with spin–orbit coupling": {"electrons": 2.889, "holes": -0.192}}, "calculated_alignment": "staggered (type II)", "layers": [{"material": "K₀.₅Na₀.₅TaO₃", "is_an_ordered_model_of_an_alloy": true, "strains_along_the_cell_vectors_in_the_plane_percent": [0.0, 0.0], "principal_strains_in_the_plane_percent": [0.0, 0.0], "strain_along_the_growth_percent": 1.03, "mean_bonds_A": {"Ta–O": 1.976}, "mean_B_O_B_angles_degrees": {"in the plane": 176.8, "across the plane": 177.8}, "electronic_permittivity_r2scan": 4.76, "share_of_exact_exchange": 0.21, "orbitals_of_the_edges_r2scan": {"valence": {"O 2p": 1.0}, "conduction": {"Ta 5d": 0.999}}, "gap_eV": {"r²SCAN": 2.736, "HSE06": 3.693, "dielectric-dependent hybrid": 4.089, "that hybrid with spin–orbit coupling": 3.946}, "structure_before_relaxing_A": {"symbols": ["O", "O", "O", "O", "O", "O", "O", "O", "O", "O", "O", "O", "Ta", "Ta", "Ta", "Ta", "K", "Na", "K", "Na"], "cell": [[5.567, 0.0, 0.0], [0.0, 5.567, 0.0], [0.0, 0.0, 7.873]], "positions": [[1.252575, 1.530925, -0.196823], [4.036075, 1.252575, 0.196823], [1.530925, 4.314425, -0.196823], [4.314425, 4.036075, 0.196823], [0.278353, 0.0, 1.96825], [2.505147, 2.7835, 1.96825], [1.252575, 1.530925, 4.133323], [4.036075, 1.252575, 3.739677], [1.530925, 4.314425, 4.133323], [4.314425, 4.036075, 3.739677], [-0.278353, 0.0, 5.90475], [3.061853, 2.7835, 5.90475], [0.0, 0.0, 0.0], [2.7835, 2.7835, 0.0], [0.0, 0.0, 3.9365], [2.7835, 2.7835, 3.9365], [2.7835, 0.0, 1.96825], [0.0, 2.7835, 1.96825], [2.7835, 0.0, 5.90475], [0.0, 2.7835, 5.90475]]}, "structure_after_relaxing_A": {"symbols": ["O", "O", "O", "O", "O", "O", "O", "O", "O", "O", "O", "O", "Ta", "Ta", "Ta", "Ta", "K", "Na", "K", "Na"], "cell": [[5.567, 0.0, 0.0], [0.0, 5.567, 0.0], [0.0, 0.0, 7.953786]], "positions": [[1.34385, 1.43965, 7.916644], [4.151273, 1.36775, -0.00194], [1.415727, 4.19925, 7.955727], [4.22315, 4.12735, 0.037143], [0.020175, 0.032599, 1.988447], [2.753797, 2.760869, 1.988447], [1.34385, 1.43965, 4.014036], [4.151273, 1.36775, 3.978834], [1.415727, 4.19925, 3.974953], [4.22315, 4.12735, 3.93975], [5.546825, -0.032599, 5.96534], [2.813203, 2.806131, 5.96534], [-0.0, 0.0, 0.0], [2.7835, 2.7835, 0.0], [-0.0, 0.0, 3.976893], [2.7835, 2.7835, 3.976893], [2.786238, -0.002711, 1.988447], [0.003369, 2.779999, 1.988447], [2.780762, 0.002711, 5.96534], [-0.003369, 2.787001, 5.96534]]}}, {"material": "LaGa₀.₅Sc₀.₅O₃", "is_an_ordered_model_of_an_alloy": true, "strains_along_the_cell_vectors_in_the_plane_percent": [-0.96, -0.96], "principal_strains_in_the_plane_percent": [-0.96, -0.96], "strain_along_the_growth_percent": 0.88, "mean_bonds_A": {"Ga–O": 1.987, "Sc–O": 2.078}, "mean_B_O_B_angles_degrees": {"in the plane": 154.0, "across the plane": 154.0}, "electronic_permittivity_r2scan": 4.63, "share_of_exact_exchange": 0.216, "orbitals_of_the_edges_r2scan": {"valence": {"O 2p": 0.956, "Ga 3d": 0.008, "La 5p": 0.022, "La 5d": 0.011}, "conduction": {"O 2s": 0.009, "O 2p": 0.022, "Sc 3d": 0.285, "La 5d": 0.163, "La 4f": 0.515}}, "gap_eV": {"r²SCAN": 4.873, "HSE06": 6.235, "dielectric-dependent hybrid": 6.642, "that hybrid with spin–orbit coupling": 6.643}, "structure_before_relaxing_A": {"symbols": ["O", "O", "O", "O", "O", "O", "O", "O", "O", "O", "O", "O", "Ga", "Sc", "Sc", "Ga", "La", "La", "La", "La"], "cell": [[5.567, 0.0, 0.0], [0.0, 5.567, 0.0], [0.0, 0.0, 7.995174]], "positions": [[1.252575, 1.530925, -0.199887], [4.036075, 1.252575, 0.199887], [1.530925, 4.314425, -0.199887], [4.314425, 4.036075, 0.199887], [0.27834, 0.0, 1.998793], [2.50516, 2.7835, 1.998793], [1.252575, 1.530925, 4.197474], [4.036075, 1.252575, 3.7977], [1.530925, 4.314425, 4.197474], [4.314425, 4.036075, 3.7977], [-0.27834, 0.0, 5.99638], [3.06184, 2.7835, 5.99638], [0.0, 0.0, 0.0], [2.7835, 2.7835, 0.0], [0.0, 0.0, 3.997587], [2.7835, 2.7835, 3.997587], [2.7835, 0.0, 1.998793], [0.0, 2.7835, 1.998793], [2.7835, 0.0, 5.99638], [0.0, 2.7835, 5.99638]]}, "structure_after_relaxing_A": {"symbols": ["O", "O", "O", "O", "O", "O", "O", "O", "O", "O", "O", "O", "Ga", "Sc", "Sc", "Ga", "La", "La", "La", "La"], "cell": [[5.567, 0.0, 0.0], [0.0, 5.567, 0.0], [0.044871, 0.0, 8.018776]], "positions": [[1.192789, 1.567567, 7.669658], [4.015115, 1.156193, 0.352682], [1.596755, 4.410807, 7.666094], [4.419082, 3.999433, 0.349118], [0.463389, 0.093254, 1.964462], [2.342546, 2.876754, 2.044926], [1.254051, 1.627307, 4.362071], [3.953853, 1.215933, 3.66027], [1.658018, 4.351067, 4.358506], [4.35782, 3.939693, 3.656706], [5.148482, -0.093254, 6.054314], [3.269324, 2.690246, 5.97385], [-0.0, 0.0, 0.0], [2.7835, 2.7835, -0.0], [0.022435, 0.0, 4.009388], [2.805935, 2.7835, 4.009388], [2.840902, -0.175221, 2.014094], [-0.034967, 2.608279, 1.995294], [2.770968, 0.175221, 6.004682], [0.079838, 2.958721, 6.023482]]}}], "superlattice": {"thicknesses_A": {"K₀.₅Na₀.₅TaO₃": 21.9, "LaGa₀.₅Sc₀.₅O₃": 26.1}, "atoms_held": [1, 3, 6, 8, 11, 14, 17, 20, 23, 26, 29, 31, 34, 36, 39, 42, 45, 48, 51, 53, 56, 59, 63, 66, 70, 73, 76, 79, 82, 85, 89, 92, 95, 98, 102, 105, 108, 111, 115, 118], "structure_before_relaxing_A": {"symbols": ["O", "O", "O", "O", "O", "O", "O", "O", "O", "O", "O", "O", "O", "O", "O", "O", "O", "O", "O", "O", "O", "O", "O", "O", "O", "O", "O", "O", "O", "O", "O", "O", "O", "Ta", "Ta", "Ta", "Ta", "Ta", "Ta", "Ta", "Ta", "Ta", "Ta", "Ta", "K", "K", "K", "Na", "Na", "Na", "K", "K", "Na", "Na", "Na", "O", "O", "O", "O", "O", "O", "O", "O", "O", "O", "O", "O", "O", "O", "O", "O", "O", "O", "O", "O", "O", "O", "O", "O", "O", "O", "O", "O", "O", "O", "O", "O", "O", "O", "O", "O", "O", "O", "O", "Ga", "Ga", "Ga", "Sc", "Sc", "Sc", "Sc", "Sc", "Sc", "Sc", "Ga", "Ga", "Ga", "La", "La", "La", "La", "La", "La", "La", "La", "La", "La", "La", "La", "La"], "cell": [[5.567, 0.0, 0.0], [0.0, 5.567, 0.0], [0.145831, 0.0, 47.933934]], "positions": [[1.489681, 1.43965, 47.896791], [1.34385, 1.43965, 7.916644], [1.34385, 1.43965, 15.87043], [4.151273, 1.36775, 7.951846], [4.151273, 1.36775, 15.905632], [1.415727, 4.19925, 0.001941], [1.415727, 4.19925, 7.955727], [1.415727, 4.19925, 15.909513], [4.22315, 4.12735, 7.990929], [4.22315, 4.12735, 15.944715], [0.020175, 0.032599, 1.988447], [5.587175, 0.032599, 9.942233], [5.587175, 0.032599, 17.896019], [2.753797, 2.760869, 1.988447], [2.753797, 2.760869, 9.942233], [2.753797, 2.760869, 17.896019], [1.34385, 1.43965, 4.014036], [1.34385, 1.43965, 11.967822], [1.34385, 1.43965, 19.921608], [4.151273, 1.36775, 3.978834], [4.151273, 1.36775, 11.93262], [4.151273, 1.36775, 19.886406], [1.415727, 4.19925, 3.974953], [1.415727, 4.19925, 11.928739], [1.415727, 4.19925, 19.882525], [4.22315, 4.12735, 3.93975], [4.22315, 4.12735, 11.893536], [4.22315, 4.12735, 19.847322], [5.546825, 5.534401, 5.96534], [5.546825, 5.534401, 13.919126], [2.813203, 2.806131, 5.96534], [2.813203, 2.806131, 13.919126], [2.813203, 2.806131, 21.872912], [0.0, 0.0, -0.0], [5.567, 0.0, 7.953786], [5.567, 0.0, 15.907572], [2.7835, 2.7835, 7.953786], [2.7835, 2.7835, 15.907572], [5.567, 0.0, 3.976893], [5.567, 0.0, 11.930679], [5.567, 0.0, 19.884465], [2.7835, 2.7835, 3.976893], [2.7835, 2.7835, 11.930679], [2.7835, 2.7835, 19.884465], [2.786238, 5.564289, 1.988447], [2.786238, 5.564289, 9.942233], [2.786238, 5.564289, 17.896019], [5.570369, 2.779999, 1.988447], [5.570369, 2.779999, 9.942233], [5.570369, 2.779999, 17.896019], [2.780762, 0.002711, 5.96534], [2.780762, 0.002711, 13.919126], [5.563631, 2.787001, 5.96534], [5.563631, 2.787001, 13.919126], [5.563631, 2.787001, 21.872912], [1.159136, 1.567567, 23.528487], [1.204007, 1.567567, 31.547263], [1.248878, 1.567567, 39.566039], [4.026333, 1.156193, 24.230287], [4.071204, 1.156193, 32.249063], [4.116075, 1.156193, 40.267839], [4.015115, 1.156193, 0.352682], [1.563102, 4.410807, 23.524923], [1.607973, 4.410807, 31.543699], [1.652844, 4.410807, 39.562475], [4.4303, 3.999433, 24.226723], [4.475171, 3.999433, 32.245499], [4.520042, 3.999433, 40.264275], [4.419082, 3.999433, 0.349118], [0.474607, 0.093254, 25.842067], [0.519478, 0.093254, 33.860843], [0.564349, 0.093254, 41.879619], [2.353764, 2.876754, 25.922531], [2.398635, 2.876754, 33.941307], [2.443506, 2.876754, 41.960083], [1.265269, 1.627307, 28.239676], [1.31014, 1.627307, 36.258452], [1.355011, 1.627307, 44.277228], [3.965071, 1.215933, 27.537875], [4.009942, 1.215933, 35.556651], [4.054813, 1.215933, 43.575427], [1.669236, 4.351067, 28.236111], [1.714107, 4.351067, 36.254887], [1.758978, 4.351067, 44.273663], [4.369038, 3.939693, 27.534311], [4.413909, 3.939693, 35.553087], [4.45878, 3.939693, 43.571863], [5.114829, 5.473746, 21.913143], [5.1597, 5.473746, 29.931919], [5.204571, 5.473746, 37.950695], [5.249442, 5.473746, 45.969471], [3.280542, 2.690246, 29.851455], [3.325413, 2.690246, 37.870231], [3.370284, 2.690246, 45.889007], [5.578218, 0.0, 23.877605], [5.623089, 0.0, 31.896381], [5.66796, 0.0, 39.915157], [2.794718, 2.7835, 23.877605], [2.839589, 2.7835, 31.896381], [2.88446, 2.7835, 39.915157], [2.7835, 2.7835, -0.0], [5.600653, 0.0, 27.886993], [5.645524, 0.0, 35.905769], [5.690395, 0.0, 43.924545], [2.817153, 2.7835, 27.886993], [2.862024, 2.7835, 35.905769], [2.906895, 2.7835, 43.924545], [2.85212, 5.391779, 25.891699], [2.896991, 5.391779, 33.910475], [2.941862, 5.391779, 41.929251], [5.543251, 2.608279, 25.872899], [5.588122, 2.608279, 33.891675], [5.632993, 2.608279, 41.910451], [2.737315, 0.175221, 21.863511], [2.782186, 0.175221, 29.882287], [2.827057, 0.175221, 37.901063], [2.871928, 0.175221, 45.919839], [0.091056, 2.958721, 29.901087], [0.135927, 2.958721, 37.919863], [0.180798, 2.958721, 45.938639]]}, "structure_after_relaxing_A": {"symbols": ["O", "O", "O", "O", "O", "O", "O", "O", "O", "O", "O", "O", "O", "O", "O", "O", "O", "O", "O", "O", "O", "O", "O", "O", "O", "O", "O", "O", "O", "O", "O", "O", "O", "Ta", "Ta", "Ta", "Ta", "Ta", "Ta", "Ta", "Ta", "Ta", "Ta", "Ta", "K", "K", "K", "Na", "Na", "Na", "K", "K", "Na", "Na", "Na", "O", "O", "O", "O", "O", "O", "O", "O", "O", "O", "O", "O", "O", "O", "O", "O", "O", "O", "O", "O", "O", "O", "O", "O", "O", "O", "O", "O", "O", "O", "O", "O", "O", "O", "O", "O", "O", "O", "O", "Ga", "Ga", "Ga", "Sc", "Sc", "Sc", "Sc", "Sc", "Sc", "Sc", "Ga", "Ga", "Ga", "La", "La", "La", "La", "La", "La", "La", "La", "La", "La", "La", "La", "La"], "cell": [[5.567, 0.0, 0.0], [0.0, 5.567, 0.0], [0.145831, 0.0, 47.933934]], "positions": [[1.353109, 1.482118, 47.500281], [1.34385, 1.43965, 7.916644], [1.322497, 1.45557, 15.801421], [4.151273, 1.36775, 7.951846], [4.139132, 1.369334, 15.939619], [1.551836, 4.386, -0.414493], [1.415727, 4.19925, 7.955727], [1.414062, 4.2088, 15.886808], [4.22315, 4.12735, 7.990929], [4.220109, 4.123623, 16.000497], [0.161641, 0.136209, 1.98238], [5.587175, 0.032599, 9.942233], [5.690618, 0.099928, 17.895528], [2.525305, 2.746631, 2.056618], [2.753797, 2.760869, 9.942233], [2.588471, 2.724635, 17.893643], [1.275822, 1.494748, 4.146702], [1.34385, 1.43965, 11.967822], [1.315102, 1.462221, 20.144211], [4.109249, 1.347464, 3.933868], [4.151273, 1.36775, 11.93262], [4.009267, 1.162799, 19.825783], [1.433663, 4.265171, 4.039073], [1.415727, 4.19925, 11.928739], [1.621707, 4.33359, 20.065047], [4.247569, 4.116725, 3.859255], [4.22315, 4.12735, 11.893536], [4.415093, 3.940073, 19.593593], [5.4936, 5.517548, 5.973889], [5.546825, 5.534401, 13.919126], [2.852533, 2.824367, 5.982857], [2.813203, 2.806131, 13.919126], [3.146363, 2.805395, 21.785334], [-0.027534, -0.010696, 0.069527], [5.567, 0.0, 7.953786], [5.574849, -0.003424, 15.911791], [2.7835, 2.7835, 7.953786], [2.773013, 2.772019, 15.902271], [5.571993, 0.008567, 4.024936], [5.567, 0.0, 11.930679], [5.565349, 0.003882, 19.907459], [2.764253, 2.783091, 3.953628], [2.7835, 2.7835, 11.930679], [2.855183, 2.813591, 19.876748], [2.802371, 5.532189, 2.006389], [2.786238, 5.564289, 9.942233], [2.793247, 5.541317, 17.856325], [5.576685, 2.753527, 2.145049], [5.570369, 2.779999, 9.942233], [5.612705, 2.75209, 17.775069], [2.777472, 0.011669, 5.981087], [2.780762, 0.002711, 13.919126], [5.548582, 2.800645, 5.997866], [5.563631, 2.787001, 13.919126], [5.580983, 2.934479, 22.092966], [1.222509, 1.502976, 23.528717], [1.204007, 1.567567, 31.547263], [1.251605, 1.56538, 39.55583], [4.02886, 1.131543, 24.109007], [4.071204, 1.156193, 32.249063], [4.118694, 1.151327, 40.252223], [4.001234, 1.109246, -0.030425], [1.611967, 4.437302, 23.656982], [1.607973, 4.410807, 31.543699], [1.656799, 4.40726, 39.56216], [4.39932, 4.045952, 24.238971], [4.475171, 3.999433, 32.245499], [4.52243, 3.994565, 40.252271], [4.534172, 3.900164, 0.178846], [0.45238, 0.123909, 25.854112], [0.519478, 0.093254, 33.860843], [0.56391, 0.091833, 41.844994], [2.373815, 2.840886, 25.919391], [2.398635, 2.876754, 33.941307], [2.455645, 2.851897, 41.937789], [1.272512, 1.630113, 28.250663], [1.31014, 1.627307, 36.258452], [1.35629, 1.605702, 44.23508], [3.967265, 1.21343, 27.547146], [4.009942, 1.215933, 35.556651], [4.058072, 1.198524, 43.581707], [1.68698, 4.359404, 28.212458], [1.714107, 4.351067, 36.254887], [1.760676, 4.341955, 44.189223], [4.387335, 3.929833, 27.519863], [4.413909, 3.939693, 35.553087], [4.466885, 3.92629, 43.53636], [5.248888, 5.387051, 21.803947], [5.162443, 5.469451, 29.93187], [5.204571, 5.473746, 37.950695], [5.314864, 5.417969, 45.92], [3.284398, 2.697541, 29.852952], [3.325413, 2.690246, 37.870231], [3.33776, 2.736115, 45.841465], [5.612513, -0.015763, 23.896714], [5.623089, 0.0, 31.896381], [5.668563, -0.002945, 39.895943], [2.774915, 2.778751, 23.877523], [2.839589, 2.7835, 31.896381], [2.889011, 2.778229, 39.901338], [2.803748, 2.800725, 0.032417], [5.602814, 0.007683, 27.8854], [5.645524, 0.0, 35.905769], [5.705489, -0.025138, 43.866141], [2.827872, 2.780418, 27.884201], [2.862024, 2.7835, 35.905769], [2.904838, 2.78039, 43.896285], [2.853639, 5.390966, 25.893379], [2.896991, 5.391779, 33.910475], [2.944755, 5.383556, 41.902527], [5.551132, 2.622699, 25.827007], [5.588122, 2.608279, 33.891675], [5.644444, 2.60019, 41.884197], [2.757809, 0.130533, 22.062725], [2.783185, 0.177137, 29.878], [2.827057, 0.175221, 37.901063], [2.890531, 0.179329, 45.837446], [0.093562, 2.960112, 29.891284], [0.135927, 2.958721, 37.919863], [0.152011, 2.91272, 45.891106]]}}, "run_times": ["r²SCAN relaxation of a strained layer in the DFT code, 4 runs (20 atoms): 34 to 121 s each on 16 vCPUs (AMD EPYC, Intel Xeon).", "r²SCAN bands and permittivity of a strained layer in the DFT code, 2 runs (20 atoms): 63 to 64 s each on 16 vCPUs (AMD EPYC).", "r²SCAN, HSE06, dielectric-dependent hybrid and spin–orbit levels of a strained layer in the DFT code, 2 runs (20 atoms): 129 to 335 s each on 16 vCPUs (Intel Xeon).", "r²SCAN relaxation of the superlattice (120 atoms): 206 s on 16 vCPUs (Intel Xeon)."]}